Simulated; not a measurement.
{"formula": "CuInS2", "space_group": "P-4m2", "property": "point defect", "of": {"defect": "Cu vacancy"}, "method": {"name": "r²SCAN supercell at one k-point, searched from several starting structures in PBEsol, corrected for its size, and set against HSE06's band edges, with the energies of the states that are stable or nearly so from a larger supercell of 96 atoms", "program": "VASP 6.6.1, with our DFT code for the band edges and the permittivity, and pydefect 0.10.1 for the correction", "known_error": "This sort of defect wasn't checked systematically, but donors' levels deeper than 0.1 eV were 0.4 eV from measured ones on average, and anion vacancies' 0.6 eV; formation energies were 0.5 eV off for Schottky and Frenkel pairs, nearly all in halides, and a like calculation of neutral oxygen vacancies was 0.8 eV off; those tests had no larger supercell."}, "notes": ["The remaining notes are on the crystal's structure and ground state.", "r²SCAN puts Cu's and Ag's filled d levels too high, so such a compound's gap is typically 0.6 to 1.1 eV too narrow, and can close."], "caution": "Some of these results are doubtful; see the notes after them.", "structure": {"cell": {"a": 3.932, "c": 5.49}, "sites": [["Cu", "1a", 0, 0, 0], ["In", "1c", 0.5, 0.5, 0.5], ["S", "2g", 0, 0.5, 0.2222]], "relaxed_in": "r²SCAN", "starting_structure": "a calculated one from the Open Quantum Materials Database"}, "values": {"host_band_gap_eV": 1.12, "stable_charges": [0, -1], "transition_levels": [{"charges": "0/-1", "above_valence_band_eV": 0.06, "below_conduction_band_eV": 1.06, "kind": "shallow acceptor"}], "formation_energy_with_fermi_level_at_valence_band_top_eV": {"0": 0.78, "-1": 0.84}, "formation_energy_with_fermi_level_in_mid_gap_eV": 0.28, "growth_for_these_energies": {"favours_the_defect": "most", "chemical_potentials_from_elements_at_0_K_eV": {"Cu": -0.58}, "in_equilibrium_with": ["solid Cu₂InS₃ from Alexandria", "solid CuIn₅S₈ from the Materials Project"]}, "opposite_growth": {"chemical_potentials_from_elements_at_0_K_eV": {"Cu": 0.0}, "in_equilibrium_with": ["elemental Cu"], "adds_to_formation_energy_eV": 0.58}}, "ground_state": {"method": "r²SCAN", "program": "our DFT code", "energy_above_hull_meV_per_atom": 0, "magnetic_order": "none"}, "notes_on_the_results": {"notes": ["Charges from +1 to −1 were calculated, in a supercell of 48 atoms whose images lie 10.4 Å apart. There, at one mean-value k-point, away from Γ, VASP relaxed six defect structures with PBEsol, and then, with r²SCAN, the best at each charge that the defect held. A relaxation stops, often at its first step in the second functional, once it is predicted to gain under 4 meV more in the first or 8 meV in the second, and that gain is counted. One that runs out of steps may have up to 50 meV left. The size correction (after Kumagai and Oba) uses a static permittivity of 11.7 to 12.3 by axis. Across a direct gap of only 0.32 eV that permittivity may be too large, and so the correction too small.", "Aligned by the mean electrostatic potential, HSE06's valence-band top lies 0.68 eV below r²SCAN's, and its conduction-band bottom 0.10 eV above r²SCAN's, whose gap is 0.34 eV with the supercell's settings. Unless it is said below, a deep level stays put while those edges move, so its depth changes by that edge's shift.", "With r²SCAN, VASP also relaxed the states that are stable or nearly so in a larger supercell, of 96 atoms whose images lie 13.5 Å apart, and corrected them likewise. That changed their energies by +0.02 eV at −1. The results include those changes, while the structures and any other state's energy are the first cell's. Counting from the valence-band top, the first cell alone gave (0/−1) shallow, about 0.06 eV from the valence-band top by a hydrogen-like model.", "The level (0/−1) is shallow: no deeper state of its hole was found by a search that began in PBEsol, and a hydrogen-like model with a calculated band mass of 0.64 free-electron masses binds it by roughly 0.06 eV.", "At a charge of −1, its 4 nearest S (at first 2.31 Å away) move about 0.05 Å inwards.", "With the Fermi level less than 0.29 eV below the conduction-band bottom its energy is below zero, so it would form until it had pushed the Fermi level back.", "Another form of this crystal is 1 meV per atom lower, so this one may be unstable to a distortion that this supercell can't hold."]}, "run_times": {"this_property": ["Our DFT code, r²SCAN single point (4 atoms, 96 k-points): 11 s on 4 vCPUs (AMD EPYC 7R43).", "Our DFT code, HSE06 single point with band energies (4 atoms, 245 k-points, bands at 4 k-points): 37 s on 16 vCPUs (AMD EPYC).", "Our DFT code, r²SCAN single point with band energies (4 atoms, 216 k-points, bands at 4 k-points): 7 s on 4 vCPUs (AMD EPYC).", "Our DFT code, r²SCAN DFPT Γ-point phonons, permittivity and Born charges with their ground state (4 atoms, 490 k-points, 5,415-point k-mesh for the density and further k-points of its own for the field's response): 2.0 min on 4 vCPUs (Intel Xeon Platinum 8488C).", "pydefect, finite-size charge corrections, 6 runs: 2 to 3 s each on 4 vCPUs (Intel Xeon), summing to 13 s.", "Its runs, timed or not, include those on the perfect crystal, and any on an element, but not those behind its hull of competing phases."]}}